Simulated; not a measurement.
{"formula": "Hf2ON2", "space_group": "P1", "property": "infrared spectrum", "method": {"name": "r²SCAN, from the harmonic vibrations at Γ and the Born charges", "program": "dft", "known_error": "In our tests of r²SCAN on 200 measured infrared and Raman lines of 41 crystals, half of the frequencies were within 1.6% and nine in ten within 7%, soft ones worst, but no intensity was compared with a measurement."}, "notes": ["By symmetry, the optical modes are 117A, seen in both Raman and infrared spectra.", "Only a few kinds of bond are examined in naming a mode's motion, so it may also stretch others.", "The lines are at their harmonic, transverse frequencies. Stability away from Γ wasn't calculated. Intensities are areas, averaged over directions and for a mole of the formula as it's written. A relative one has the largest as 100. Only the main shares of the kinetic energy are given.", "The values leave out spin–orbit coupling.", "The remaining notes are on the crystal's structure and ground state.", "The gap in r²SCAN is typically 20 to 30% too narrow, by our tests."], "values": {"infrared_active_lines": 117, "strongest_line_cm-1": 290, "its_intensity_km_per_mol": 816, "total_intensity_km_per_mol": 7836, "highest_polar_longitudinal_frequency_cm-1": 797, "lines": [{"frequency_cm-1": 93, "symmetry": "A", "relative_intensity": 0, "raman_active": true, "kinetic_energy": "Hf 98%"}, {"frequency_cm-1": 97, "symmetry": "A", "relative_intensity": 0, "raman_active": true, "kinetic_energy": "Hf 98%"}, {"frequency_cm-1": 99, "symmetry": "A", "relative_intensity": 0, "raman_active": true, "kinetic_energy": "Hf 98%"}, {"frequency_cm-1": 101, "symmetry": "A", "relative_intensity": 0, "raman_active": true, "kinetic_energy": "Hf 97%"}, {"frequency_cm-1": 104, "symmetry": "A", "relative_intensity": 0, "raman_active": true, "kinetic_energy": "Hf 98%"}, {"frequency_cm-1": 106, "symmetry": "A", "relative_intensity": 0, "raman_active": true, "kinetic_energy": "Hf 98%"}, {"frequency_cm-1": 107, "symmetry": "A", "relative_intensity": 0, "raman_active": true, "kinetic_energy": "Hf 97%"}, {"frequency_cm-1": 108, "symmetry": "A", "relative_intensity": 0, "raman_active": true, "kinetic_energy": "Hf 98%"}, {"frequency_cm-1": 110, "symmetry": "A", "relative_intensity": 0, "raman_active": true, "kinetic_energy": "Hf 98%"}, {"frequency_cm-1": 111, "symmetry": "A", "relative_intensity": 0, "raman_active": true, "kinetic_energy": "Hf 98%"}, {"frequency_cm-1": 114, "symmetry": "A", "relative_intensity": 0, "raman_active": true, "kinetic_energy": "Hf 97%"}, {"frequency_cm-1": 116, "symmetry": "A", "relative_intensity": 0, "raman_active": true, "kinetic_energy": "Hf 98%"}, {"frequency_cm-1": 119, "symmetry": "A", "relative_intensity": 0, "raman_active": true, "kinetic_energy": "Hf 98%"}, {"frequency_cm-1": 119, "symmetry": "A", "relative_intensity": 0, "raman_active": true, "kinetic_energy": "Hf 98%"}, {"frequency_cm-1": 120, "symmetry": "A", "relative_intensity": 0, "raman_active": true, "kinetic_energy": "Hf 98%"}, {"frequency_cm-1": 124, "symmetry": "A", "relative_intensity": 0, "raman_active": true, "kinetic_energy": "Hf 96%"}, {"frequency_cm-1": 126, "symmetry": "A", "relative_intensity": 0, "raman_active": true, "kinetic_energy": "Hf 98%"}, {"frequency_cm-1": 127, "symmetry": "A", "relative_intensity": 0, "raman_active": true, "kinetic_energy": "Hf 98%"}, {"frequency_cm-1": 131, "symmetry": "A", "relative_intensity": 0, "raman_active": true, "kinetic_energy": "Hf 98%"}, {"frequency_cm-1": 134, "symmetry": "A", "relative_intensity": 0, "raman_active": true, "kinetic_energy": "Hf 98%"}, {"frequency_cm-1": 138, "symmetry": "A", "relative_intensity": 1, "raman_active": true, "kinetic_energy": "Hf 98%"}, {"frequency_cm-1": 141, "symmetry": "A", "relative_intensity": 3, "raman_active": true, "kinetic_energy": "Hf 98%"}, {"frequency_cm-1": 145, "symmetry": "A", "relative_intensity": 1, "raman_active": true, "kinetic_energy": "Hf 98%"}, {"frequency_cm-1": 147, "symmetry": "A", "relative_intensity": 1, "raman_active": true, "kinetic_energy": "Hf 97%"}, {"frequency_cm-1": 150, "symmetry": "A", "relative_intensity": 0, "raman_active": true, "kinetic_energy": "Hf 99%"}, {"frequency_cm-1": 155, "symmetry": "A", "relative_intensity": 0, "raman_active": true, "kinetic_energy": "Hf 97%"}, {"frequency_cm-1": 156, "symmetry": "A", "relative_intensity": 2, "raman_active": true, "kinetic_energy": "Hf 97%"}, {"frequency_cm-1": 159, "symmetry": "A", "relative_intensity": 1, "raman_active": true, "kinetic_energy": "Hf 97%"}, {"frequency_cm-1": 166, "symmetry": "A", "relative_intensity": 0, "raman_active": true, "kinetic_energy": "Hf 96%"}, {"frequency_cm-1": 167, "symmetry": "A", "relative_intensity": 0, "raman_active": true, "kinetic_energy": "Hf 97%"}, {"frequency_cm-1": 189, "symmetry": "A", "relative_intensity": 0, "raman_active": true, "kinetic_energy": "Hf 94%"}, {"frequency_cm-1": 189, "symmetry": "A", "relative_intensity": 0, "raman_active": true, "kinetic_energy": "Hf 93%"}, {"frequency_cm-1": 192, "symmetry": "A", "relative_intensity": 0, "raman_active": true, "kinetic_energy": "Hf 95%"}, {"frequency_cm-1": 196, "symmetry": "A", "relative_intensity": 0, "raman_active": true, "kinetic_energy": "Hf 94%"}, {"frequency_cm-1": 198, "symmetry": "A", "relative_intensity": 0, "raman_active": true, "kinetic_energy": "Hf 96%"}, {"frequency_cm-1": 199, "symmetry": "A", "relative_intensity": 0, "raman_active": true, "kinetic_energy": "Hf 96%"}, {"frequency_cm-1": 201, "symmetry": "A", "relative_intensity": 0, "raman_active": true, "kinetic_energy": "Hf 96%"}, {"frequency_cm-1": 201, "symmetry": "A", "relative_intensity": 0, "raman_active": true, "kinetic_energy": "Hf 96%"}, {"frequency_cm-1": 201, "symmetry": "A", "relative_intensity": 0, "raman_active": true, "kinetic_energy": "Hf 96%"}, {"frequency_cm-1": 205, "symmetry": "A", "relative_intensity": 0, "raman_active": true, "kinetic_energy": "Hf 96%"}, {"frequency_cm-1": 206, "symmetry": "A", "relative_intensity": 0, "raman_active": true, "kinetic_energy": "Hf 94%"}, {"frequency_cm-1": 211, "symmetry": "A", "relative_intensity": 0, "raman_active": true, "kinetic_energy": "Hf 96%"}, {"frequency_cm-1": 247, "symmetry": "A", "relative_intensity": 1, "raman_active": true, "kinetic_energy": "Hf 97%"}, {"frequency_cm-1": 248, "symmetry": "A", "relative_intensity": 1, "raman_active": true, "kinetic_energy": "Hf 98%"}, {"frequency_cm-1": 249, "symmetry": "A", "relative_intensity": 2, "raman_active": true, "kinetic_energy": "Hf 97%"}, {"frequency_cm-1": 276, "symmetry": "A", "relative_intensity": 73, "raman_active": true, "kinetic_energy": "O 72%", "motion": "stretches Hf–O"}, {"frequency_cm-1": 290, "symmetry": "A", "relative_intensity": 100, "raman_active": true, "kinetic_energy": "O 72%, N 16%", "motion": "stretches Hf–O"}, {"frequency_cm-1": 299, "symmetry": "A", "relative_intensity": 54, "raman_active": true, "kinetic_energy": "O 74%, N 20%", "motion": "stretches Hf–O"}, {"frequency_cm-1": 304, "symmetry": "A", "relative_intensity": 18, "raman_active": true, "kinetic_energy": "O 77%, N 19%", "motion": "stretches Hf–O"}, {"frequency_cm-1": 312, "symmetry": "A", "relative_intensity": 29, "raman_active": true, "kinetic_energy": "O 76%, N 19%", "motion": "stretches Hf–O"}, {"frequency_cm-1": 326, "symmetry": "A", "relative_intensity": 55, "raman_active": true, "kinetic_energy": "O 78%, N 16%", "motion": "stretches Hf–O"}, {"frequency_cm-1": 333, "symmetry": "A", "relative_intensity": 45, "raman_active": true, "kinetic_energy": "O 70%, N 25%", "motion": "stretches Hf–O"}, {"frequency_cm-1": 334, "symmetry": "A", "relative_intensity": 15, "raman_active": true, "kinetic_energy": "O 88%", "motion": "stretches Hf–O"}, {"frequency_cm-1": 342, "symmetry": "A", "relative_intensity": 11, "raman_active": true, "kinetic_energy": "O 73%, N 23%", "motion": "stretches Hf–O"}, {"frequency_cm-1": 348, "symmetry": "A", "relative_intensity": 50, "raman_active": true, "kinetic_energy": "O 64%, N 32%", "motion": "stretches Hf–O"}, {"frequency_cm-1": 358, "symmetry": "A", "relative_intensity": 11, "raman_active": true, "kinetic_energy": "O 67%, N 30%", "motion": "stretches Hf–O"}, {"frequency_cm-1": 359, "symmetry": "A", "relative_intensity": 4, "raman_active": true, "kinetic_energy": "O 78%, N 18%", "motion": "stretches Hf–O"}, {"frequency_cm-1": 367, "symmetry": "A", "relative_intensity": 0, "raman_active": true, "kinetic_energy": "O 76%, N 22%", "motion": "stretches Hf–O"}, {"frequency_cm-1": 376, "symmetry": "A", "relative_intensity": 27, "raman_active": true, "kinetic_energy": "O 61%, N 36%", "motion": "stretches Hf–O and Hf–N"}, {"frequency_cm-1": 380, "symmetry": "A", "relative_intensity": 9, "raman_active": true, "kinetic_energy": "O 54%, N 44%", "motion": "stretches Hf–O and Hf–N"}, {"frequency_cm-1": 385, "symmetry": "A", "relative_intensity": 58, "raman_active": true, "kinetic_energy": "N 51%, O 45%"}, {"frequency_cm-1": 392, "symmetry": "A", "relative_intensity": 7, "raman_active": true, "kinetic_energy": "O 51%, N 47%", "motion": "stretches Hf–O and Hf–N"}, {"frequency_cm-1": 395, "symmetry": "A", "relative_intensity": 23, "raman_active": true, "kinetic_energy": "O 51%, N 46%", "motion": "stretches Hf–O and Hf–N"}, {"frequency_cm-1": 403, "symmetry": "A", "relative_intensity": 4, "raman_active": true, "kinetic_energy": "N 60%, O 38%", "motion": "stretches Hf–N and Hf–O"}, {"frequency_cm-1": 410, "symmetry": "A", "relative_intensity": 6, "raman_active": true, "kinetic_energy": "N 59%, O 38%", "motion": "stretches Hf–N and Hf–O"}, {"frequency_cm-1": 419, "symmetry": "A", "relative_intensity": 40, "raman_active": true, "kinetic_energy": "N 69%, O 27%", "motion": "stretches Hf–N"}, {"frequency_cm-1": 422, "symmetry": "A", "relative_intensity": 7, "raman_active": true, "kinetic_energy": "N 77%, O 21%", "motion": "stretches Hf–N"}, {"frequency_cm-1": 429, "symmetry": "A", "relative_intensity": 10, "raman_active": true, "kinetic_energy": "N 65%, O 33%", "motion": "stretches Hf–N"}, {"frequency_cm-1": 433, "symmetry": "A", "relative_intensity": 37, "raman_active": true, "kinetic_energy": "N 62%, O 35%", "motion": "stretches Hf–N and Hf–O"}, {"frequency_cm-1": 442, "symmetry": "A", "relative_intensity": 0, "raman_active": true, "kinetic_energy": "N 71%, O 27%", "motion": "stretches Hf–N"}, {"frequency_cm-1": 445, "symmetry": "A", "relative_intensity": 13, "raman_active": true, "kinetic_energy": "N 71%, O 28%", "motion": "stretches Hf–N"}, {"frequency_cm-1": 450, "symmetry": "A", "relative_intensity": 15, "raman_active": true, "kinetic_energy": "N 75%, O 23%", "motion": "stretches Hf–N"}, {"frequency_cm-1": 454, "symmetry": "A", "relative_intensity": 9, "raman_active": true, "kinetic_energy": "N 69%, O 29%", "motion": "stretches Hf–N and Hf–O"}, {"frequency_cm-1": 462, "symmetry": "A", "relative_intensity": 7, "raman_active": true, "kinetic_energy": "N 79%, O 19%", "motion": "stretches Hf–N"}, {"frequency_cm-1": 468, "symmetry": "A", "relative_intensity": 18, "raman_active": true, "kinetic_energy": "N 76%, O 22%", "motion": "stretches Hf–N"}, {"frequency_cm-1": 470, "symmetry": "A", "relative_intensity": 28, "raman_active": true, "kinetic_energy": "N 85%", "motion": "stretches Hf–N"}, {"frequency_cm-1": 472, "symmetry": "A", "relative_intensity": 0, "raman_active": true, "kinetic_energy": "N 77%, O 20%", "motion": "stretches Hf–N"}, {"frequency_cm-1": 481, "symmetry": "A", "relative_intensity": 5, "raman_active": true, "kinetic_energy": "N 63%, O 35%", "motion": "stretches Hf–N and Hf–O"}, {"frequency_cm-1": 488, "symmetry": "A", "relative_intensity": 12, "raman_active": true, "kinetic_energy": "N 55%, O 43%"}, {"frequency_cm-1": 490, "symmetry": "A", "relative_intensity": 2, "raman_active": true, "kinetic_energy": "N 82%, O 16%", "motion": "stretches Hf–N"}, {"frequency_cm-1": 491, "symmetry": "A", "relative_intensity": 4, "raman_active": true, "kinetic_energy": "N 84%", "motion": "stretches Hf–N"}, {"frequency_cm-1": 498, "symmetry": "A", "relative_intensity": 1, "raman_active": true, "kinetic_energy": "N 78%, O 20%", "motion": "stretches Hf–N"}, {"frequency_cm-1": 501, "symmetry": "A", "relative_intensity": 12, "raman_active": true, "kinetic_energy": "N 64%, O 34%", "motion": "stretches Hf–N and Hf–O"}, {"frequency_cm-1": 505, "symmetry": "A", "relative_intensity": 3, "raman_active": true, "kinetic_energy": "N 84%", "motion": "stretches Hf–N"}, {"frequency_cm-1": 512, "symmetry": "A", "relative_intensity": 10, "raman_active": true, "kinetic_energy": "N 73%, O 25%", "motion": "stretches Hf–N"}, {"frequency_cm-1": 522, "symmetry": "A", "relative_intensity": 0, "raman_active": true, "kinetic_energy": "N 90%", "motion": "stretches Hf–N"}, {"frequency_cm-1": 526, "symmetry": "A", "relative_intensity": 0, "raman_active": true, "kinetic_energy": "N 81%, O 17%", "motion": "stretches Hf–N"}, {"frequency_cm-1": 528, "symmetry": "A", "relative_intensity": 5, "raman_active": true, "kinetic_energy": "N 83%, O 16%", "motion": "stretches Hf–N"}, {"frequency_cm-1": 542, "symmetry": "A", "relative_intensity": 2, "raman_active": true, "kinetic_energy": "N 72%, O 27%", "motion": "stretches Hf–N"}, {"frequency_cm-1": 546, "symmetry": "A", "relative_intensity": 8, "raman_active": true, "kinetic_energy": "N 69%, O 30%", "motion": "stretches Hf–N"}, {"frequency_cm-1": 552, "symmetry": "A", "relative_intensity": 3, "raman_active": true, "kinetic_energy": "N 78%, O 21%", "motion": "stretches Hf–N"}, {"frequency_cm-1": 555, "symmetry": "A", "relative_intensity": 0, "raman_active": true, "kinetic_energy": "N 65%, O 34%", "motion": "stretches Hf–N and Hf–O"}, {"frequency_cm-1": 556, "symmetry": "A", "relative_intensity": 0, "raman_active": true, "kinetic_energy": "N 86%", "motion": "stretches Hf–N"}, {"frequency_cm-1": 563, "symmetry": "A", "relative_intensity": 2, "raman_active": true, "kinetic_energy": "N 61%, O 39%", "motion": "stretches Hf–N and Hf–O"}, {"frequency_cm-1": 570, "symmetry": "A", "relative_intensity": 1, "raman_active": true, "kinetic_energy": "N 73%, O 25%", "motion": "stretches Hf–N"}, {"frequency_cm-1": 581, "symmetry": "A", "relative_intensity": 2, "raman_active": true, "kinetic_energy": "N 77%, O 22%", "motion": "stretches Hf–N"}, {"frequency_cm-1": 586, "symmetry": "A", "relative_intensity": 6, "raman_active": true, "kinetic_energy": "N 81%, O 18%", "motion": "stretches Hf–N"}, {"frequency_cm-1": 596, "symmetry": "A", "relative_intensity": 8, "raman_active": true, "kinetic_energy": "N 70%, O 29%", "motion": "stretches Hf–N"}, {"frequency_cm-1": 607, "symmetry": "A", "relative_intensity": 3, "raman_active": true, "kinetic_energy": "N 77%, O 23%", "motion": "stretches Hf–N"}, {"frequency_cm-1": 615, "symmetry": "A", "relative_intensity": 0, "raman_active": true, "kinetic_energy": "N 76%, O 24%", "motion": "stretches Hf–N"}, {"frequency_cm-1": 626, "symmetry": "A", "relative_intensity": 2, "raman_active": true, "kinetic_energy": "N 84%, O 15%", "motion": "stretches Hf–N"}, {"frequency_cm-1": 642, "symmetry": "A", "relative_intensity": 0, "raman_active": true, "kinetic_energy": "N 90%", "motion": "stretches Hf–N"}, {"frequency_cm-1": 653, "symmetry": "A", "relative_intensity": 0, "raman_active": true, "kinetic_energy": "N 87%", "motion": "stretches Hf–N"}, {"frequency_cm-1": 665, "symmetry": "A", "relative_intensity": 1, "raman_active": true, "kinetic_energy": "N 84%", "motion": "stretches Hf–N"}, {"frequency_cm-1": 679, "symmetry": "A", "relative_intensity": 0, "raman_active": true, "kinetic_energy": "N 87%", "motion": "stretches Hf–N"}, {"frequency_cm-1": 681, "symmetry": "A", "relative_intensity": 4, "raman_active": true, "kinetic_energy": "N 83%, O 15%", "motion": "stretches Hf–N"}, {"frequency_cm-1": 699, "symmetry": "A", "relative_intensity": 5, "raman_active": true, "kinetic_energy": "N 84%", "motion": "stretches Hf–N"}, {"frequency_cm-1": 699, "symmetry": "A", "relative_intensity": 10, "raman_active": true, "kinetic_energy": "N 87%", "motion": "stretches Hf–N"}, {"frequency_cm-1": 712, "symmetry": "A", "relative_intensity": 7, "raman_active": true, "kinetic_energy": "N 86%", "motion": "stretches Hf–N"}, {"frequency_cm-1": 720, "symmetry": "A", "relative_intensity": 10, "raman_active": true, "kinetic_energy": "N 86%", "motion": "stretches Hf–N"}, {"frequency_cm-1": 736, "symmetry": "A", "relative_intensity": 3, "raman_active": true, "kinetic_energy": "N 87%", "motion": "stretches Hf–N"}, {"frequency_cm-1": 739, "symmetry": "A", "relative_intensity": 0, "raman_active": true, "kinetic_energy": "N 93%", "motion": "stretches Hf–N"}, {"frequency_cm-1": 758, "symmetry": "A", "relative_intensity": 6, "raman_active": true, "kinetic_energy": "N 94%", "motion": "stretches Hf–N"}, {"frequency_cm-1": 767, "symmetry": "A", "relative_intensity": 3, "raman_active": true, "kinetic_energy": "N 91%", "motion": "stretches Hf–N"}, {"frequency_cm-1": 780, "symmetry": "A", "relative_intensity": 3, "raman_active": true, "kinetic_energy": "N 93%", "motion": "stretches Hf–N"}, {"frequency_cm-1": 789, "symmetry": "A", "relative_intensity": 0, "raman_active": true, "kinetic_energy": "N 94%", "motion": "stretches Hf–N"}, {"frequency_cm-1": 793, "symmetry": "A", "relative_intensity": 1, "raman_active": true, "kinetic_energy": "N 94%", "motion": "stretches Hf–N"}]}, "structure": {"cell": {"a": 8.683, "b": 8.705, "c": 8.712, "alpha": 109.57, "beta": 109.33, "gamma": 109.35}, "sites": [["Hf", "1a", 0, 0, 0], ["Hf", "1a", 0.0003, 0.4916, 0.4921], ["Hf", "1a", 0.0369, 0.7438, 0.2164], ["Hf", "1a", 0.2193, 0.9604, 0.6694], ["Hf", "1a", 0.2466, 0.1957, 0.4626], ["Hf", "1a", 0.2621, 0.709, 0.9718], ["Hf", "1a", 0.2957, 0.469, 0.247], ["Hf", "1a", 0.4788, 0.6843, 0.717], ["Hf", "1a", 0.5048, 0.4331, 0.934], ["Hf", "1a", 0.5065, 0.9269, 0.4266], ["Hf", "1a", 0.5469, 0.2432, 0.2115], ["Hf", "1a", 0.7193, 0.9617, 0.1769], ["Hf", "1a", 0.7478, 0.7153, 0.4523], ["Hf", "1a", 0.7673, 0.216, 0.962], ["Hf", "1a", 0.79, 0.4543, 0.7489], ["Hf", "1a", 0.9704, 0.184, 0.7107], ["O", "1a", 0.0179, 0.7496, 0.9455], ["O", "1a", 0.2104, 0.4401, 0.4549], ["O", "1a", 0.2755, 0.7613, 0.7341], ["O", "1a", 0.2937, 0.2071, 0.2332], ["O", "1a", 0.4782, 0.1553, 0.9281], ["O", "1a", 0.5274, 0.4521, 0.6781], ["O", "1a", 0.7383, 0.4704, 0.4967], ["O", "1a", 0.9931, 0.9317, 0.7363], ["N", "1a", 0.026, 0.4436, 0.721], ["N", "1a", 0.0301, 0.253, 0.9959], ["N", "1a", 0.2245, 0.2214, 0.703], ["N", "1a", 0.2389, 0.6622, 0.1839], ["N", "1a", 0.3023, 0.9864, 0.4774], ["N", "1a", 0.4758, 0.9847, 0.1961], ["N", "1a", 0.4913, 0.6747, 0.9689], ["N", "1a", 0.5161, 0.479, 0.1885], ["N", "1a", 0.5269, 0.72, 0.5061], ["N", "1a", 0.7078, 0.1802, 0.6895], ["N", "1a", 0.7224, 0.9386, 0.9143], ["N", "1a", 0.7707, 0.95, 0.4288], ["N", "1a", 0.7838, 0.4858, 0.0023], ["N", "1a", 0.8016, 0.2511, 0.2367], ["N", "1a", 0.9848, 0.6998, 0.4229], ["N", "1a", 0.9875, 0.9756, 0.2339]], "relaxed_in": "r²SCAN", "starting_structure": "a calculated one from the Materials Project"}, "ground_state": {"method": "r²SCAN", "program": "dft", "energy_above_hull_meV_per_atom": 1, "magnetic_order": "none"}, "notes_on_the_results": {"notes": ["The Born charges, as means over directions and each element's atoms, are 4.99 for Hf, −2.92 for O and −3.53 for N. A line's dipole needn't follow from the mean Born charges, since their principal values run from 3.40 to 6.76 for Hf, from −3.86 to −2.27 for O and from −4.69 to −2.77 for N."]}, "run_times": {"this_property": ["r²SCAN DFPT Γ-point phonons, permittivity and Born charges with their ground state (40 atoms, 3×3×3 k-mesh, further k-points of its own for the field's response): 23 min on 16 vCPUs (Intel Xeon)."]}}